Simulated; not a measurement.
{"formula": "K2VSe3", "space_group": "P-1", "property": "Bader charges", "method": {"name": "r²SCAN+rVV10, with Bader's analysis of the density", "program": "our DFT code", "known_error": "In our tests on over 100 crystals, our DFT code's and VASP's mean charges of an element differed by 0.01 e in the median, and by about 0.3 e at most, in perchlorates, where our DFT code's match a calculation with all the electrons."}, "notes": ["Sites are numbered by element in the order of the structure's list, and are given only where an element's atoms differ by 0.05 e or more.", "A Bader charge is not an oxidation state: in a salt it's usually smaller, and in an alloy it also counts how the atoms share the space.", "Our own script averages the atoms' charges, and gives any maximum of the density on a bond between two like atoms of a non-metal or metalloid to those atoms.", "The remaining notes are on the crystal's structure and ground state.", "Without a U, the gap in r²SCAN+rVV10 of a compound with moments on an open d shell can be several times too narrow.", "r²SCAN+rVV10 can choose the wrong magnetic order, or give one to a crystal that really has none."], "structure": {"cell": {"a": 6.907, "b": 7.275, "c": 8.442, "alpha": 73.62, "beta": 69.58, "gamma": 67.15}, "sites": [["K", "2i", 0.0879, 0.1886, 0.1395], ["K", "2i", 0.3556, 0.5471, 0.3106], ["V", "2i", 0.373, 0.0521, 0.6718], ["Se", "2i", 0.151, 0.3691, 0.722], ["Se", "2i", 0.2743, 0.9336, 0.4866], ["Se", "2i", 0.3889, 0.8196, 0.9153]], "relaxed_in": "r²SCAN+rVV10", "starting_structure": "a calculated one from the Open Quantum Materials Database"}, "values": {"mean_charges_e": {"K": 0.82, "V": 1.37, "Se": -1.0}, "charges_of_unlike_sites_e": {"Se1": -1.04, "Se2": -0.97, "Se3": -1.01}, "mean_basin_volumes_Å3": {"K": 22.1, "V": 11.5, "Se": 41.6}}, "ground_state": {"method": "r²SCAN+rVV10", "program": "our DFT code", "energy_above_hull_meV_per_atom": 11, "magnetic_order": "antiferromagnetic"}, "run_times": {"this_property": ["Our DFT code, r²SCAN+rVV10 single point with Bader charges (24 atoms, 60 k-points, spin-polarised): 4.8 min on 16 vCPUs (Intel Xeon)."]}}